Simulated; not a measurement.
{"formula": "CuNiInF6", "space_group": "P-31c", "property": "relaxed structure and formation energy", "method": {"name": "r²SCAN+U (U = 2.4 eV on Ni)", "program": "dft", "known_error": "On oxides and halides with a U in our tests, it missed measured formation enthalpies by 0.03 eV per atom and volumes by 1% on average. Its competing phases and elements may have used any of our builds. Put on one zero, their energies agreed within 0.13 meV per atom in nine of ten, but about one magnetic run in fifty ended in another state."}, "notes": ["A learned potential took the relaxation's first steps, and DFT finished it. No distortion of lower symmetry was looked for, except any that an order of spins or orbitals brings, so the crystal may be unstable against one.", "The hull is built from a list of measured and predicted phases of these elements, in the same method. Most of those were relaxed by a learned potential and then loosely by DFT, which in a few left the potential's cell as it was.", "The energies of the metals with a U, and of O₂, F₂ and Cl₂, each have a shift that is fitted to measured formation enthalpies.", "In our tests on fluorides of Cr and Co, the method favoured the metal's higher valence by about 0.2 eV per metal atom, which bears on the energy above the hull.", "The formation energy is relative to fcc Cu, Ni's fitted energy, tetragonal In and F₂'s fitted energy.", "Our list of phases has no other structure of this formula, so none was compared.", "r²SCAN+U can choose the wrong magnetic order, or give one to a crystal that really has none."], "caution": "Some of these results are doubtful; see the notes after them.", "structure": {"cell": {"a": 5.399, "c": 9.032}, "sites": [["Cu", "2b", 0, 0, 0], ["Ni", "2c", "1/3", "2/3", 0.25], ["In", "2d", "2/3", "1/3", 0.25], ["F", "12i", 0.0114, 0.3552, 0.1313]], "relaxed_in": "r²SCAN+U (U = 2.4 eV on Ni)", "before_relaxation": {"source": "a calculated one from the Alexandria database", "space_group": "P-31c", "cell": {"a": 5.466, "c": 9.206}, "sites": [["Cu", "2b", 0, 0, 0], ["Ni", "2c", "1/3", "2/3", 0.25], ["In", "2d", "2/3", "1/3", 0.25], ["F", "12i", 0.013, 0.3549, 0.1318]]}}, "values": {"formation_energy_eV_per_atom": -2.194, "energy_above_hull_meV_per_atom": 136, "band_gap_eV": 0.0, "states_at_fermi_level_per_eV_per_atom": 0.13, "unenhanced_sommerfeld_coefficient_mJ_per_K2_per_mol_of_atoms": 0.31, "density_g_per_cm3": 5.11, "volume_Å3_per_atom": 12.66, "magnetic_order": "antiferromagnetic", "kind_of_order_is_decided_in_this_method": false, "net_moment_μB_per_formula_unit": 0.0, "dimensions_of_bonding": 3, "is_polar": false, "nearest_neighbours_Å": {"Ni–F": 2.02, "In–F": 2.1, "Cu–F": 2.23}, "neighbours": {"Cu": "6 F at 2.23 Å [CuF₆ octahedron, angles 86 to 94°]", "Ni": "6 F at 2.02 Å [NiF₆ octahedron, angles 84 to 94°]", "In": "6 F at 2.10 Å [InF₆ octahedron, angles 80 to 96°]", "F": "1 Ni at 2.02 Å, 1 In at 2.10 Å and 1 Cu at 2.23 Å"}, "shortest_distances_of_other_pairs_Å": {"Ni–In": 3.12, "Cu–Ni": 3.85, "Cu–In": 3.85}, "lowest_mixture_of_other_formulas": [{"formula": "InF3", "space_group": "R-3c", "share_of_atoms": 0.444, "formation_energy_eV_per_atom": -2.82, "structure_is_from": "the Materials Project"}, {"formula": "NiF2", "space_group": "P4_2/mnm", "share_of_atoms": 0.333, "formation_energy_eV_per_atom": -2.309, "structure_is_from": "the Materials Project"}, {"formula": "CuF2", "space_group": "P2_1/c", "share_of_atoms": 0.167, "formation_energy_eV_per_atom": -1.847, "structure_is_from": "the Materials Project"}, {"formula": "Cu", "share_of_atoms": 0.056}], "energy_above_that_mixture_meV_per_atom": 136}, "notes_on_the_results": {"notes": ["The states at the Fermi level are averaged over about 0.1 eV. Its bands overlap so little that this average may be what gives it most of them, so they and the Sommerfeld coefficient are only rough.", "Through its 6 F, Cu shares corners with 6 Ni and 6 In. Through its 6 F, Ni shares edges with 3 In, and corners with 6 Cu. Through its 6 F, In shares edges with 3 Ni, and corners with 6 Cu.", "The magnetic order is undecided, since the lowest states are too close to rank with confidence.", "Occupations of the d shells' natural orbitals, out of 1 for each spin, with U = 2.4 eV on Ni: Ni, majority 1.00 × 5 and minority 1.00 × 3, 0.11 × 2.", "The electrons with a U may settle in several states, and this is the lowest that a search found in this cell.", "It has no gap, as the valence and conduction bands overlap, by at least 0.06 eV.", "The crystal comes out as a metal with its U, which suits insulators: a U favours moments, and an order of charges or orbitals that would open a gap can be missed."]}, "run_times": {"relaxation_and_ground_state": ["The learned potential PET-OMat, first guess at the structure, which DFT may not use (18 atoms): 10 s on 4 vCPUs (AMD EPYC).", "r²SCAN+U single point, 10 runs (18 atoms): from 9 s (144 k-points, light settings) to 39 s (144 k-points, spin-polarised, light settings) on 4 vCPUs (AMD EPYC), summing to 3.4 min.", "r²SCAN+U single point, 15 runs (spin-polarised): from 9 s (18 atoms, 144 k-points, light settings) to 29 s (36 atoms, 72 k-points, light settings) on 16 vCPUs (AMD EPYC), summing to 4.4 min.", "r²SCAN+U search for the lowest filling of the orbitals, 2 runs (18 atoms, 12 k-points, spin-polarised, light settings): 18 to 34 s each on 4 vCPUs (AMD EPYC).", "r²SCAN+U relaxation (18 atoms, 196 k-points, spin-polarised, 6 steps): 25 s on 16 vCPUs (AMD EPYC).", "r²SCAN+U single point with band energies, 4 runs (18 atoms, 486 k-points, spin-polarised): from 29 s (bands at 21 k-points) to 88 s (bands at 445 k-points) on 16 vCPUs (AMD EPYC), summing to 3.4 min.", "Together these used 2.5 vCPU-hours."]}}